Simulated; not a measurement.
{"formula": "Gd2HfO5", "space_group": "Cmcm", "property": "Bader charges", "method": {"name": "r²SCAN, with Bader's analysis of the density", "program": "our DFT code", "known_error": "In our tests on over 100 crystals, our DFT code's and VASP's mean charges of an element differed by 0.01 e in the median, and by about 0.3 e at most, in perchlorates, where our DFT code's match a calculation with all the electrons."}, "notes": ["A Bader charge is not an oxidation state: in a salt it's usually smaller, and in an alloy it also counts how the atoms share the space.", "Our own script averages the atoms' charges, and gives any maximum of the density on a bond between two like atoms of a non-metal or metalloid to those atoms.", "The values leave out spin–orbit coupling.", "The remaining notes are on the crystal's structure and ground state.", "The gap in r²SCAN is typically 20 to 30% too narrow, by our tests.", "r²SCAN can choose the wrong magnetic order, or give one to a crystal that really has none."], "caution": "The crystal's structure or ground state is in some doubt; see the notes after the results.", "values": {"mean_charges_e": {"Gd": 2.14, "Hf": 2.7, "O": -1.4}, "mean_basin_volumes_Å3": {"Gd": 15.8, "Hf": 10.6, "O": 17.1}}, "structure": {"cell": {"a": 4.117, "b": 11.399, "c": 10.923}, "sites": [["Gd", "8f", 0, 0.1392, 0.0676], ["Hf", "4c", 0, 0.8252, 0.25], ["O", "4c", 0, 0.2706, 0.25], ["O", "8f", 0, 0.0491, 0.6195], ["O", "8f", 0, 0.2881, 0.5902]], "relaxed_in": "r²SCAN", "starting_structure": "a calculated one from the Materials Project"}, "ground_state": {"method": "r²SCAN", "program": "our DFT code", "energy_above_hull_meV_per_atom": 55, "magnetic_order": "antiferromagnetic"}, "notes_on_the_results": {"notes": ["The remaining notes are on the crystal's structure and ground state.", "Another structure of this formula, one from the Materials Project in space group Pnma, lies 6 meV per atom below the crystal."]}, "run_times": {"this_property": ["Our DFT code, r²SCAN single point with Bader charges (16 atoms, 180 k-points, spin-polarised): 68 s on 16 vCPUs (AMD EPYC)."]}}